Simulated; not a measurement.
{"formula": "Ca2Cu", "space_group": "C2/m", "property": "relaxed structure and formation energy", "method": {"name": "r²SCAN", "program": "dft", "known_error": "On layered and molecular crystals in our tests, it missed measured formation enthalpies by 0.09 eV per atom on average, and without dispersion forces made volumes 4% too large. Its competing phases and elements may have used any of our builds. Put on one zero, their energies agreed within 0.13 meV per atom in nine of ten, but about one magnetic run in fifty ended in another state."}, "notes": ["A learned potential took the relaxation's first steps, and DFT finished it. No distortion of lower symmetry was looked for, except any that an order of spins or orbitals brings, so the crystal may be unstable against one.", "In our tests the cohesive energies of 22 transition metals missed by 0.4 eV per atom on average, and a compound carries its elements' errors in proportion.", "The states at the Fermi level are averaged over about 0.1 eV.", "A label such as Ca1 counts that element's sites, in the structure's order."], "caution": "Some of these results are doubtful; see the notes after them.", "values": {"formation_energy_eV_per_atom": null, "cohesive_energy_eV_per_atom": 2.77, "band_gap_eV": 0.0, "states_at_fermi_level_per_eV_per_atom": 0.7, "unenhanced_sommerfeld_coefficient_mJ_per_K2_per_mol_of_atoms": 1.64, "density_g_per_cm3": 2.6, "volume_Å3_per_atom": 30.56, "magnetic_order": "antiferromagnetic", "kind_of_order_is_decided_in_this_method": false, "net_moment_μB_per_formula_unit": 0.0, "dimensions_of_bonding": 2, "is_polar": false, "nearest_neighbours_Å": {"Cu–Cu": 2.46, "Ca–Cu": 2.98}, "neighbours": {"Ca1": "3 Cu (1 at 2.98 and 2 at 3.01 Å) and 7 Ca at 3.82 to 3.97 Å", "Ca2": "4 Cu (2 at 3.03, 1 at 3.06 and 1 at 3.44 Å) and 7 Ca at 3.75 to 3.97 Å", "Cu": "2 Cu at 2.46 Å (114° apart) and 7 Ca (6 at 2.98 to 3.06 and 1 at 3.44 Å)"}, "energy_above_hull_meV_per_atom": null}, "structure": {"cell": {"a": 14.788, "b": 4.137, "c": 6.11, "beta": 101.17}, "sites": [["Ca", "4i", 0.0853, 0, 0.2899], ["Ca", "4i", 0.3411, 0, 0.1792], ["Cu", "4i", 0.2647, 0, 0.61]], "relaxed_in": "r²SCAN", "before_relaxation": {"source": "a calculated one from the Open Quantum Materials Database", "space_group": "C2/m", "cell": {"a": 14.688, "b": 4.132, "c": 5.981, "beta": 101.12}, "sites": [["Ca", "4i", 0.0838, 0, 0.2898], ["Ca", "4i", 0.3418, 0, 0.1757], ["Cu", "4i", 0.2667, 0, 0.6207]]}}, "notes_on_the_results": {"notes": ["The energy above the hull has no value, since the competing phases weren't searched for spins that no one atom holds, which could lower them too. Nor were the elements, so the formation energy, which such spins could change by much of its size, has no value either.", "The strongest bonds, judged by their lengths, form layers, and the shortest contact between those is Ca–Ca at 3.93 Å.", "The magnetic order is undecided, since the lowest states are too close to rank with confidence. The spin density's absolute value adds up to 0.48 μB per formula unit, and the moments within atomic spheres, without their signs, to 0.02. Before it's relaxed, this state lies 1.6 meV per atom below the one without spin, and 1.5 on a finer k-mesh. Another pattern of the spins is too close in energy to rank, so the pattern is in doubt, and with it the bands near the Fermi level. DFT often gives a metal weak moments that the real one lacks, so this one's may not be real.", "The Ca–Ca contact of 3.93 Å isn't counted as a bond, but is at most 5% longer than the bonds in Ca metal, so the crystal's bonding may well be three-dimensional after all."]}, "run_times": {"relaxation_and_ground_state": ["The learned potential PET-MAD, first guess at the structure, which DFT may not use (6 atoms): 13 s on 4 vCPUs (AMD EPYC).", "r²SCAN single point, 10 runs (6 atoms): from 12 s (192 k-points, light settings) to 53 s (200 k-points, spin-polarised, light settings) on 4 vCPUs (AMD EPYC), summing to 5.2 min.", "r²SCAN single point, 2 runs (12 atoms, 96 k-points, spin-polarised, light settings): 23 to 27 s each on 16 vCPUs (AMD EPYC).", "r²SCAN relaxation, 2 runs (6 atoms): 15 s (540 k-points, 6 steps) and 26 s (200 k-points, spin-polarised, 5 steps) on 16 vCPUs (AMD EPYC).", "r²SCAN single point, 31 runs: from 6 s (6 atoms, 120 k-points, light settings) to 6.9 min (12 atoms, 600 k-points, spin-polarised) on 4 vCPUs (Intel Xeon), summing to 54 min.", "r²SCAN relaxation (12 atoms, 288 k-points, spin-polarised, 4 steps): 2.1 min on 16 vCPUs (Intel Xeon).", "r²SCAN single point with band energies (12 atoms, 288 k-points, bands at 189 k-points, spin-polarised): 3.1 min on 16 vCPUs (Intel Xeon).", "Together these used 5.8 vCPU-hours."]}}